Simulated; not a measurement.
{"formula": "MgPd2PtB", "space_group": "P4/mmm", "property": "relaxed structure and formation energy", "method": {"name": "r²SCAN", "program": "our DFT code", "known_error": "On alloys and other crystals with few anions or none in our tests, it missed measured formation enthalpies by 0.05 eV per atom and volumes by 1.5% on average. Its competing phases and elements may have used one too. Put on one zero, their energies agreed within 0.13 meV per atom in nine of ten, but about one magnetic run in fifty ended in another state."}, "notes": ["A learned potential took the relaxation's first steps, and DFT finished it. No distortion of lower symmetry was looked for, except any that an order of spins or orbitals brings, so the crystal may be unstable against one.", "The values with spin–orbit coupling rest on a further run, with no atom moved. All the others leave it out. In our tests on six compounds, our DFT code and VASP differed by 0.01 eV per atom on average in the coupling's effect on the formation energy.", "The hull is built from a list of measured and predicted phases of these elements, in the same method. Most of those were relaxed by a learned potential and then loosely by DFT, which in a few left the potential's cell as it was.", "In our tests the cohesive energies of 22 transition metals missed by 0.4 eV per atom on average, and a compound carries its elements' errors in proportion.", "The states at the Fermi level are averaged over about 0.1 eV.", "Our list of phases has no other structure of this formula, so none was compared."], "values": {"formation_energy_eV_per_atom": -0.506, "energy_above_hull_meV_per_atom": 80, "cohesive_energy_eV_per_atom": 4.86, "band_gap_eV": 0.0, "states_at_fermi_level_per_eV_per_atom": 0.5, "unenhanced_sommerfeld_coefficient_mJ_per_K2_per_mol_of_atoms": 1.18, "density_g_per_cm3": 10.19, "volume_Å3_per_atom": 14.44, "magnetic_order": "none", "formation_energy_with_spin_orbit_eV_per_atom": -0.492, "band_gap_with_spin_orbit_eV": 0.0, "states_at_fermi_level_with_spin_orbit_per_eV_per_atom": 0.51, "dimensions_of_bonding": 3, "is_polar": false, "nearest_neighbours_Å": {"Pt–B": 2.06, "Pd–B": 2.09, "Mg–Pd": 2.94}, "neighbours": {"Mg": "8 Pd at 2.94 Å and 4 Pt at 2.96 Å [cuboctahedron]", "Pd": "2 B at 2.09 Å (180° apart), 4 Mg at 2.94 Å, 4 Pt at 2.94 Å and 4 Pd at 2.96 Å", "Pt": "2 B at 2.06 Å (180° apart), 8 Pd at 2.94 Å and 4 Mg at 2.96 Å", "B": "2 Pt at 2.06 Å and 4 Pd at 2.09 Å [BPt₂Pd₄ octahedron]"}, "lowest_mixture_of_other_formulas": [{"formula": "Mg2Pd4Pt2B", "space_group": "I4/mmm", "share_of_atoms": 0.9, "formation_energy_eV_per_atom": -0.651, "structure_is_from": "Alexandria"}, {"formula": "B", "share_of_atoms": 0.1}], "energy_above_that_mixture_meV_per_atom": 80}, "structure": {"cell": {"a": 4.188, "c": 4.119}, "sites": [["Mg", "1a", 0, 0, 0], ["Pd", "2e", 0, 0.5, 0.5], ["Pt", "1c", 0.5, 0.5, 0], ["B", "1d", 0.5, 0.5, 0.5]], "relaxed_in": "r²SCAN", "before_relaxation": {"source": "a calculated one, made by putting other elements into a structure from the Materials Project or the Crystallography Open Database and relaxing it with the learned potential PET-OMat", "space_group": "P4/mmm", "cell": {"a": 4.215, "c": 4.15}, "sites": [["Mg", "1a", 0, 0, 0], ["Pd", "2e", 0, 0.5, 0.5], ["Pt", "1c", 0.5, 0.5, 0], ["B", "1d", 0.5, 0.5, 0.5]]}}, "notes_on_the_results": {"notes": ["The formation energy is relative to hcp Mg, fcc Pd (ferromagnetic in r²SCAN, unlike the real metal; the moments lower it by about 10 meV per atom), fcc Pt and α-rhombohedral B.", "No lower state came from starting with parallel spins."]}, "run_times": {"relaxation_and_ground_state": ["The learned potential PET-MAD, first guess at the structure, which DFT may not use (5 atoms): 14 s on 4 vCPUs (AMD EPYC).", "Our DFT code, r²SCAN single point, 5 runs (5 atoms): from 7 s (432 k-points, light settings) to 13 s (1,152 k-points) on 4 vCPUs (AMD EPYC), summing to 46 s.", "Our DFT code, r²SCAN relaxation (5 atoms, 500 k-points, 5 steps): 10 s on 4 vCPUs (AMD EPYC).", "Our DFT code, r²SCAN single point with band energies (5 atoms, 588 k-points, bands at 270 k-points): 14 s on 4 vCPUs (AMD EPYC).", "Our DFT code, r²SCAN single point with density of states (5 atoms, 250 k-points, 2,000-point k-mesh for the density of states): 8 s on 4 vCPUs (AMD EPYC).", "Our DFT code, r²SCAN+SOC single point with density of states (5 atoms, 250 k-points, 2,000-point k-mesh for the density of states): 15 s on 16 vCPUs (AMD EPYC).", "Together these used 10 vCPU-minutes."]}}